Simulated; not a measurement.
{"what": "The least recoil energy that knocks CuCl off a surface, as in sputtering and in the ion step of plasma atomic layer etching", "surface": "bare Cu(111), then modified (added Cl: 9 in the cell, or 13.7 per nm²)", "kick": "It's given to the group CuCl, led by its Cu, with ligands that it shared with its neighbours, along the outward normal. All its atoms get the same velocity, whereas a real collision usually hits one. Of a recoil of the Cu alone, only 64% would be the motion of the group as a whole, so its threshold could be quite different.", "series": "Other records change the material, its ending, the modifier, its coverage, the kicked atoms or the angle.", "method": "Born–Oppenheimer molecular dynamics in plane-wave PAW DFT, with r²SCAN in VASP, a cutoff of 400 eV and no dipole correction. It has a shifted 2×2 mesh, Gaussian smearing of 0.2 eV, whose free energy it follows, and the PAW files Cl and Cu.", "search": "The kicked atoms are given one common velocity, and the rest start still, at 0 K. Velocity Verlet moves them on VASP's forces, with no thermostat and a time step that keeps each move under about 0.1 Å. As bonds stretch, the electrons are solved again from spin-polarised starts, and a lower state is taken. A trial near the threshold then goes back to about where that state became the lower. The energy that it still gains is added to the outward motion of the kicked atoms and their ligands. A trial ends once the leading atom has turned back, or has come clear, with whatever it carries, by 2.5 Å more than the covalent radii's sum and at least 4 Å, or by 0.8 Å less once it's over the whole slab and pulled by under 0.2 eV/Å. One that does neither in 1.6 ps or 700 steps, or that nears the slab's next image, counts as not leaving. One that is clear counts as leaving if it has energy to spare. That is its kinetic energy along the normal, less the binding that remains and the numerical drift of the total energy, of which a hot molecule, or one with atoms that weren't kicked, is charged only its rise's share. The binding comes from the slab and the fragment calculated apart, each neutral and as it stands. Kicks are tried until one that takes it off and one that doesn't lie within 6%. That assumes that a stronger kick never does less, which can fail where the atom runs into others or can take them with it. Where that seemed likely, a weaker kick was tried too.", "limits": "This is one site and one direction, and counts only the first flight. What leaves is taken to be neutral, and the electrons stay in their lowest state that was found. Their total spin is free to change, which a real flight may be too quick for, and would then cost more. There are no vibrations, which would spread the threshold, and no spin–orbit coupling, which would lower it for a heavy open-shell atom. It isn't the ion energy at which sputtering begins, since an ion passes on only part of its energy, and that has to be turned outwards.", "check_against_measurements": "Three thresholds in r²SCAN were checked against electron-beam damage. A threshold's largest part is the energy to free an atom, which was checked by 24 elements' cohesive energies, without zero-point or spin–orbit terms. In r²SCAN those are a mean of 0.36 eV (6%) off, and the differences between elements 0.51 eV (25%), of which 94% have the right sign. The three thresholds meet the marks that were set beforehand, but those differences miss theirs, of 20%, so a comparison between elemental solids is rough. Cu's own cohesive energy is 3.86 eV, 10.7% over the measured one (Kittel, 2005). Its bonds to other elements weren't checked.", "slab": "Cu₆₀Cl₉, over 66 Å². The slab was cut from the bulk crystal, with 5 atomic layers. The lowest 2 are held at the bulk's places. The modified layer is the lowest, in r²SCAN+rVV10 in our DFT code, of those that learned potentials proposed after 9,612 trial structures. A plasma leaves a layer that is less ordered, and often thicker. Its lattice is r²SCAN+rVV10's, from our DFT code. Its free atoms were relaxed in r²SCAN in VASP, to a largest force of 0.03 eV/Å.", "threshold_in_r²SCAN": {"eV": 7.96, "between_eV": [7.737, 8.181], "found": "as the middle of those two kicks, to within 2.8%", "the_Cu_leaves_just_above_it_as": "CuCl", "ratio_to_the_frozen_removal_energy": 2.01}, "the_kicked_atoms": {"about": "In r²SCAN, before the kick. Bonds are judged by distance, up to 1.25 times the covalent radii's sum, but none is counted between a compound's cations, and only one for an H on a non-metal. Bader's charges scatter by about 0.1 e between like atoms.", "kicked_mass_Da": 99.0, "depth_of_the_Cu_under_the_highest_atom_Å": 1.1, "bonds_to_the_rest_Å": {"Cu–Cl": [2.21, 2.38, 2.48], "Cl–Cu": [2.18]}, "bonds_within_the_group_Å": {"Cu–Cl": [2.18]}, "in_the_way": "Going straight, a kicked Cu would pass 1.92 Å from Cl 66. They're 2.21 Å apart at rest, and their covalent radii sum to 2.34. So it probably has to squeeze past, and the threshold may not be a measure of its bonds alone.", "Bader_charges_e": {"the_kicked_Cu": 0.75, "the_whole_group": 0.2, "mean_of_the_atoms_that_hold_it": {"Cl": -0.53, "Cu": 0.71}}}, "frozen_removal_energy": {"about": "The energy to take the kicked atoms far away with every atom frozen, theirs and the slab's, as single points on the r²SCAN structure. The slab and the free atoms are each neutral, and each the lowest that a few starting spins led to. The other methods start from r²SCAN's electronic states, and only rVV10 has long-range dispersion. Nothing relaxes, so it's more than a desorption energy.", "eV": {"r²SCAN": 3.97, "r²SCAN+rVV10": 4.28, "PBEsol": 4.01, "RPBE": 2.6}, "the_methods": "agree that it costs energy", "spread_eV": 1.68, "spread_%_of_r²SCAN's": 42.4, "moments_in_r²SCAN_μB": {"free CuCl": 0, "the slab that is left": 0.01}}, "trials_in_r²SCAN": [{"kick_eV": 5.854, "outcome": "the Cu turned back", "after_fs": 896, "steps_calculated": 238, "highest_rise_of_the_group's_centre_Å": 9.16, "gained_by_changes_of_spin_state_eV": 0.03, "drift_of_the_total_energy_%_of_the_kick": 4.6}, {"kick_eV": 7.317, "outcome": "the Cu reached the cell's top, still attached", "after_fs": 511, "steps_calculated": 159, "highest_rise_of_the_group's_centre_Å": 9.78, "drift_of_the_total_energy_%_of_the_kick": 6.7}, {"kick_eV": 7.737, "outcome": "the Cu reached the cell's top, still attached", "after_fs": 432, "steps_calculated": 145, "highest_rise_of_the_group's_centre_Å": 9.72, "gained_by_changes_of_spin_state_eV": 0.03, "drift_of_the_total_energy_%_of_the_kick": 5.3}, {"kick_eV": 8.181, "outcome": "CuCl leaves", "after_fs": 244, "steps_calculated": 91, "highest_rise_of_the_group's_centre_Å": 7.3, "kinetic_energy_along_the_normal_eV": 3.06, "binding_that_remains_eV": 0.23, "spare_eV": 2.58, "gained_by_changes_of_spin_state_eV": 0.02, "drift_of_the_total_energy_%_of_the_kick": 3.5}, {"kick_eV": 9.146, "outcome": "CuCl leaves", "after_fs": 174, "steps_calculated": 71, "highest_rise_of_the_group's_centre_Å": 6.05, "kinetic_energy_along_the_normal_eV": 4.66, "binding_that_remains_eV": 0.17, "spare_eV": 4.19, "gained_by_changes_of_spin_state_eV": 0.02, "drift_of_the_total_energy_%_of_the_kick": 3.5}], "the_slowest_flight_that_left": {"about": "In r²SCAN, after the kick of 8.181 eV. The rise, the kinetic energy and the pull are along the normal, for the centre of mass of the kicked atoms with any ligands that hung on them, less any that have broken away. Their moment is that within the PAW spheres, which hold only part of it.", "columns": ["fs", "rise_Å", "kinetic_energy_eV", "the_cell's_potential_energy_eV", "pull_back_eV_per_Å", "moment_μB"], "rows": [[14.28, 0.57, 7.81, 0.35, 1.03, 0.0], [25.74, 1.01, 7.41, 0.56, 0.79, 0.0], [39.44, 1.52, 6.99, 0.93, 0.98, 0.0], [53.37, 2.02, 6.4, 1.57, 1.33, 0.0], [67.95, 2.52, 5.73, 2.19, 1.33, 0.0], [83.37, 3.02, 5.09, 2.71, 1.25, 0.0], [99.82, 3.53, 4.53, 3.04, 0.92, 0.0], [117.53, 4.04, 4.09, 3.22, 0.73, 0.0], [136.15, 4.56, 3.77, 3.43, 0.53, 0.0], [154.72, 5.05, 3.54, 3.46, 0.44, 0.0], [172.93, 5.52, 3.35, 3.61, 0.34, 0.0], [193.66, 6.05, 3.23, 3.57, 0.21, 0.01], [213.83, 6.55, 3.15, 3.59, 0.14, 0.0], [233.45, 7.04, 3.09, 3.51, 0.1, 0.0]], "hardest_pull_eV_per_Å": 1.38, "at_a_rise_of_Å": 2.19, "as_CuCl_comes_clear": {"angle_from_the_normal_deg": 13, "kinetic_energy_of_its_sideways_motion_eV": 0.17, "kinetic_energy_of_its_rotation_and_vibration_eV": 0.18, "kinetic_energy_of_the_slab_eV": 1.52, "largest_move_of_an_atom_of_the_slab_Å": 2.73}}, "tests_of_the_method": {"The frozen removal energy in r²SCAN on a shifted 4×4 mesh": {"eV": 3.97, "difference_eV": 0.0, "difference_%": 0.0}, "The frozen removal energy in r²SCAN with harder or semicore PAW files at 600 eV": {"eV": 3.97, "difference_eV": 0.01, "difference_%": 0.2}}, "structure": {"about": "In Å, with atoms counted from 0.", "cell": [[8.721, 0.0, 0.0], [-4.36, 7.553, 0.0], [0.0, 0.0, 26.8]], "symbols": ["Cu", "Cu", "Cu", "Cu", "Cu", "Cu", "Cu", "Cu", "Cu", "Cu", "Cu", "Cu", "Cu", "Cu", "Cu", "Cu", "Cu", "Cu", "Cu", "Cu", "Cu", "Cu", "Cu", "Cu", "Cu", "Cu", "Cu", "Cu", "Cu", "Cu", "Cu", "Cu", "Cu", "Cu", "Cu", "Cu", "Cu", "Cu", "Cu", "Cu", "Cu", "Cu", "Cu", "Cu", "Cu", "Cu", "Cu", "Cu", "Cu", "Cu", "Cu", "Cu", "Cu", "Cu", "Cu", "Cu", "Cu", "Cu", "Cu", "Cu", "Cl", "Cl", "Cl", "Cl", "Cl", "Cl", "Cl", "Cl", "Cl"], "positions": [[-1.454, 2.518, 2.0], [-1.454, 5.035, 2.0], [-3.634, 6.294, 2.0], [0.727, 1.259, 2.0], [0.727, 3.776, 2.0], [2.907, 0.0, 2.0], [2.907, 2.518, 2.0], [2.907, 5.035, 2.0], [0.727, 6.294, 2.0], [5.087, 1.259, 2.0], [5.087, 3.776, 2.0], [7.267, 0.0, 2.0], [-0.727, 1.259, 4.056], [-0.727, 3.776, 4.056], [-2.907, 5.035, 4.056], [1.454, 0.0, 4.056], [1.454, 2.518, 4.056], [-0.727, 6.294, 4.056], [3.634, 1.259, 4.056], [3.634, 3.776, 4.056], [1.454, 5.035, 4.056], [5.814, 0.0, 4.056], [5.814, 2.518, 4.056], [3.634, 6.294, 4.056], [-0.001, -0.005, 6.128], [0.001, 2.505, 6.132], [-2.182, 3.768, 6.127], [-2.181, 6.293, 6.147], [2.18, 1.256, 6.13], [-0.003, 5.031, 6.132], [4.355, -0.006, 6.104], [4.356, 2.514, 6.134], [2.181, 3.774, 6.116], [2.181, 6.289, 6.13], [6.542, 1.254, 6.129], [4.354, 5.033, 6.148], [-3.637, 6.286, 8.211], [0.722, 1.244, 8.238], [-1.434, 2.467, 8.184], [-1.455, 5.026, 8.186], [2.9, -0.004, 8.241], [0.731, 3.767, 8.175], [0.711, 6.281, 8.186], [5.069, 1.238, 8.156], [2.906, 2.522, 8.221], [2.903, 5.026, 8.255], [7.275, -0.008, 8.231], [5.074, 3.765, 8.199], [0.932, 6.024, 14.787], [1.426, 0.004, 10.291], [-0.776, 1.329, 10.387], [0.09, 3.615, 13.928], [-0.808, 6.304, 10.247], [1.478, 2.532, 10.217], [1.447, 5.011, 10.239], [5.773, -0.024, 10.166], [3.64, 1.251, 10.244], [3.665, 3.835, 10.311], [3.628, 6.303, 10.291], [5.546, 1.711, 13.842], [0.114, 5.352, 12.034], [5.236, 6.016, 11.838], [3.961, 2.505, 12.103], [0.636, 2.027, 12.218], [2.02, 4.207, 14.818], [-2.107, 0.361, 12.194], [-0.115, 7.852, 14.944], [-2.118, 3.559, 10.133], [6.688, 3.489, 14.393]], "held_atoms": [0, 1, 2, 3, 4, 5, 6, 7, 8, 9, 10, 11, 12, 13, 14, 15, 16, 17, 18, 19, 20, 21, 22, 23], "kicked_atoms": [59, 68], "direction_of_the_kick": [0, 0, 1], "moves_of_over_0.2_Å_by_the_end_of_the_trial_at_8.181_eV": {"Cu 48": [-0.17, 0.48, 1.19], "Cu 51": [0.64, 0.28, -0.39], "Cu 54": [-0.17, 0.05, 0.14], "Cu 59": [0.02, -0.27, 7.27], "Cl 60": [-0.24, 0.2, 0.21], "Cl 63": [-0.17, 0.01, 0.11], "Cl 64": [-0.83, 0.2, 0.74], "Cl 65": [0.04, -0.26, -0.11], "Cl 66": [1.57, 0.23, 2.22], "Cl 68": [0.82, -1.58, 7.36]}}, "run_times": ["r²SCAN relaxation in VASP (69 atoms): 4,100 s on 32 vCPUs (AMD EPYC).", "single point in VASP (r²SCAN), 8 runs (67 to 69 atoms): 402 to 2,147 s each on 32 vCPUs (AMD EPYC, Intel Xeon).", "single points of a free atom or molecule in VASP, in several spin states (r²SCAN), 4 runs (2 atoms): 88 to 217 s each on 16 vCPUs (AMD EPYC).", "a leg of a r²SCAN trajectory in VASP, 27 runs (69 atoms): 1,684 to 12,695 s each on 32 vCPUs (AMD EPYC, Intel Xeon).", "single points in VASP (r²SCAN, r²SCAN+rVV10, PBEsol, RPBE), 2 runs (67 to 69 atoms): 745 to 992 s each on 32 vCPUs (AMD EPYC, Intel Xeon).", "single points of a free atom or molecule in VASP, in several spin states (r²SCAN, r²SCAN+rVV10, PBEsol, RPBE) (2 atoms): 141 s on 16 vCPUs (Intel Xeon).", "r²SCAN single point in VASP, with Bader's charges by critic2 (69 atoms): 436 s on 32 vCPUs (Intel Xeon)."]}